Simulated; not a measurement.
{"material": "amorphous SiO₂/largely crystalline HfO₂ with an oxide layer of 75% Ta and 25% Al", "family": "dipole layers between amorphous silica and largely crystalline hafnia", "design": {"dopant": "Al", "codopant": "Ta", "share": 75}, "added_cations_1e14_per_cm2": {"Al": 1.81, "Ta": 5.44}, "method": "Learned potentials made this structure. NEP89 quenched the two films, and PET-MAD relaxed them, and then, with every mass set to 25 u, melted the middle of the stack at 5000 K, held it at 3200 K for 4.5 ps, cooled it to 1400 K in 9 ps and then to 100 K, and relaxed it. r²SCAN at 500 eV (PAW, Γ point, dipole correction) then relaxed it for up to 12 steps, towards 0.12 eV/Å. Atoms tagged 0 stayed where the potentials put them, and those tagged 2 moved as one body. The undoped stacks' and crystalline oxides' values were calculated beforehand in the DFT code, with the same PAW files. A threshold shift is the vacuum step of a blank, which is the same stack with a layer of HfO₂, less this stack's.", "check_against_measurements": "This method missed its check: for six elements, differences between mean shifts were 0.32 V off, where 0.25 was allowed and predicting no change gives 0.44. That supports a large change's direction, and not its size. The other quantities are unchecked. Measured with Al alone, in other stacks: +40 mV for each 10¹⁴/cm² (Suarez-Segovia et al., IEEE Electron Device Letters), and +0.12 V for 0.56 nm of its oxide (Zheng et al., IEEE Transactions on Electron Devices, 2022).", "limits": "There is no silicon channel, gate metal or fixed charge, and the layer was put at the interface by hand. The potentials have no explicit long-range electrostatics. PET-MAD's energies favour large dipoles more than r²SCAN's do, so it probably exaggerates differences between layers. The slab's free faces can set its gap. The melt's height is fixed by an assumed volume for each oxide, which the added thickness mostly repeats.", "note": "This is one small glass. Its step scatters from glass to glass by 0.6 to 1.2 V, depending on the layer, so only the mean of many is a prediction. A state's shares are as the DFT code divides it among the atoms, and another division would give other shares.", "zero_of_the_shifts": "The blank only adds HfO₂ to HfO₂, which should shift nothing, yet its vacuum step lies 0.26 ± 0.05 V from that of the stack with no layer, for an unknown cause. So the zero of these shifts is unsure by about that much, and those from the blank were mostly more negative than the measured ones.", "threshold_shift_of_all_cells_V": {"mean": 0.017, "standard_error": 0.079, "cells": 126, "mean_from_the_stack_with_no_layer": 0.278}, "r2SCAN": {"vacuum_step_hafnia_less_silica_eV": -2.628, "slab_gap_eV": 3.597, "highest_filled_state_shares": {"O": 0.96, "Si": 0.03, "Hf": 0.0, "Al": 0.01, "Ta": 0.01}, "lowest_empty_state_shares": {"O": 0.39, "Si": 0.0, "Hf": 0.61, "Al": 0.0, "Ta": 0.0}, "threshold_shift_V": 1.24, "largest_force_left_eV_per_angstrom": 0.114, "dopants": {"Al": {"effective_coordination_number": 4.36, "oxygen_bond_angstrom": 1.802, "share_of_its_oxygens_on_Si": 0.33, "share_of_its_oxygens_on_Hf": 0.22}, "Ta": {"effective_coordination_number": 4.67, "oxygen_bond_angstrom": 1.918, "share_of_its_oxygens_on_Si": 0.29, "share_of_its_oxygens_on_Hf": 0.38}}, "Si_O_Si_bridges": 43, "oxygens_on_one_Si": 10, "O_O_bonds": 0}, "structure_from_the_learned_potentials": {"cell_angstrom": [10.5, 10.5, 29.0], "elements": "O O O Si O O Si Si O O O O O O Si O O Si Si O O O Si O O Si Si Si Si O O O Si Si O O O O O O O O O Si O Si O O O O O O Si Si Si O Si O Si O Si O O Si O Si Si O O O O O O O Hf O O O Hf O O O Hf O O O O Hf Hf Hf O Hf Hf Hf O Hf Hf O Hf O Hf Hf O O O Hf Hf O O O O O Hf O O O Hf O O O Hf Hf O Hf O Hf Hf O O O O O O O O O Hf O O O O O O O Al O O O O O Ta O O O O O O Ta Ta O O O O O Al O Ta Ta O Ta", "tags": "00101011101100111000011000001111010101111000110011001100011111110000110021212221121112122211212111211121221221111212221222212111111222112222121211111111111111111111111111", "positions_angstrom": [[1.993, 1.491, 8.61], [4.124, 2.274, 7.213], [3.953, 5.864, 13.315], [9.264, 4.665, 5.688], [0.53, 8.986, 13.948], [5.684, 2.677, 5.181], [4.69, 9.588, 9.213], [2.303, 1.05, 16.311], [8.168, 0.665, 10.057], [8.797, 4.752, 7.243], [8.525, 8.718, 9.626], [1.039, 5.649, 9.217], [2.145, 7.383, 7.673], [10.11, 0.345, 8.365], [7.174, 5.156, 10.706], [1.367, 10.012, 11.665], [4.508, 10.003, 12.739], [0.971, 0.713, 7.602], [4.201, 2.12, 5.607], [4.209, 0.537, 5.245], [8.827, 8.846, 5.698], [6.717, 7.04, 16.899], [8.727, 10.186, 8.928], [0.707, 1.694, 6.319], [6.186, 9.282, 5.677], [2.077, 8.446, 6.44], [9.853, 7.606, 6.008], [4.667, 9.713, 6.066], [5.736, 10.391, 11.739], [6.708, 9.091, 11.579], [8.71, 4.77, 11.124], [6.858, 4.665, 9.15], [0.854, 7.152, 8.637], [9.493, 3.422, 10.699], [7.365, 2.613, 7.312], [6.06, 4.611, 11.679], [4.688, 10.034, 7.654], [3.234, 9.16, 9.802], [2.286, 5.149, 11.487], [0.86, 8.177, 9.885], [5.799, 8.395, 9.268], [10.065, 7.369, 7.634], [2.804, 2.816, 5.034], [7.881, 3.848, 8.23], [5.161, 0.26, 10.25], [8.323, 0.899, 11.642], [1.689, 9.894, 7.045], [1.978, 3.761, 7.311], [0.593, 3.472, 10.579], [7.232, 6.746, 10.707], [3.549, 8.567, 5.765], [7.71, 10.076, 7.701], [2.576, 6.223, 12.626], [1.752, 4.502, 10.138], [2.926, 2.761, 8.18], [8.186, 3.61, 5.015], [1.425, 3.113, 5.926], [2.565, 7.7, 11.926], [0.318, 10.219, 12.897], [9.281, 10.281, 12.352], [7.09, 8.243, 10.259], [9.095, 2.295, 11.793], [6.808, 1.024, 12.216], [2.045, 8.778, 10.838], [9.304, 6.249, 5.272], [7.235, 2.443, 5.69], [7.643, 9.903, 6.091], [7.726, 0.898, 5.399], [8.939, 3.099, 9.214], [3.047, 3.689, 9.508], [0.268, 4.088, 5.355], [0.856, 7.983, 5.456], [8.361, 4.987, 23.932], [9.525, 8.438, 20.308], [1.817, 3.234, 23.556], [10.197, 3.988, 16.05], [8.359, 1.487, 23.928], [0.346, 10.235, 22.171], [9.732, 8.484, 22.458], [4.307, 1.547, 20.343], [8.471, 1.571, 15.185], [0.344, 3.236, 22.169], [5.611, 8.326, 18.151], [9.993, 10.217, 18.49], [9.213, 4.977, 20.296], [3.068, 10.242, 21.973], [4.269, 8.491, 20.333], [1.818, 10.235, 23.558], [1.818, 6.733, 23.552], [7.068, 6.734, 23.56], [4.968, 4.78, 16.453], [2.928, 3.084, 19.867], [4.484, 8.487, 22.455], [3.137, 10.313, 19.793], [3.112, 8.487, 23.924], [8.336, 10.276, 19.731], [8.218, 6.788, 19.861], [7.168, 8.628, 19.414], [7.064, 3.234, 23.557], [6.686, 3.564, 18.8], [8.305, 3.147, 19.876], [0.145, 4.962, 17.795], [0.669, 1.486, 23.984], [3.163, 8.025, 14.956], [3.112, 4.984, 23.923], [9.732, 1.485, 22.457], [0.413, 1.579, 18.584], [5.921, 8.488, 23.985], [5.594, 3.234, 22.167], [4.783, 10.246, 18.626], [9.588, 1.504, 20.297], [1.735, 1.418, 20.145], [5.735, 1.569, 18.677], [3.07, 6.736, 21.969], [0.675, 1.465, 16.341], [5.596, 6.736, 22.17], [4.479, 1.484, 22.457], [0.671, 4.988, 23.982], [9.39, 6.66, 18.195], [8.32, 10.235, 21.974], [7.067, 10.235, 23.557], [9.73, 4.985, 22.457], [8.362, 8.485, 23.93], [5.226, 4.979, 18.428], [0.671, 8.482, 23.983], [2.976, 6.945, 19.849], [0.251, 8.234, 18.518], [7.39, 0.355, 17.881], [0.91, 6.089, 16.155], [2.336, 0.671, 17.911], [7.087, 1.392, 20.152], [8.318, 6.735, 21.974], [0.346, 6.734, 22.163], [5.92, 4.985, 23.982], [3.07, 0.046, 15.352], [1.46, 3.574, 18.6], [4.483, 4.985, 22.453], [5.918, 1.484, 23.983], [3.065, 3.23, 21.97], [3.11, 1.486, 23.933], [3.884, 4.996, 20.157], [8.316, 3.238, 21.973], [1.844, 8.74, 19.636], [5.598, 10.236, 22.164], [5.424, 4.944, 13.239], [5.519, 9.383, 16.431], [10.228, 3.831, 13.675], [4.166, 6.865, 18.225], [9.531, 3.119, 18.306], [2.918, 2.53, 15.943], [1.365, 7.781, 15.153], [5.899, 0.416, 14.589], [9.156, 6.556, 14.836], [6.65, 5.626, 14.315], [6.444, 6.135, 19.477], [0.966, 8.681, 16.743], [0.532, 1.125, 13.708], [4.618, 9.416, 14.59], [10.121, 2.374, 14.835], [5.922, 8.118, 14.199], [1.294, 6.241, 13.718], [4.245, 3.088, 18.349], [8.049, 9.141, 15.477], [1.311, 6.359, 18.908], [10.43, 5.302, 14.69], [5.9, 1.92, 16.612], [7.205, 0.207, 15.898], [7.347, 7.125, 15.124], [5.051, 3.364, 14.007], [4.704, 3.103, 15.757]]}, "structure_after_r2SCAN": {"cell_angstrom": [10.5, 10.5, 29.0], "elements": "O O O Si O O Si Si O O O O O O Si O O Si Si O O O Si O O Si Si Si Si O O O Si Si O O O O O O O O O Si O Si O O O O O O Si Si Si O Si O Si O Si O O Si O Si Si O O O O O O O Hf O O O Hf O O O Hf O O O O Hf Hf Hf O Hf Hf Hf O Hf Hf O Hf O Hf Hf O O O Hf Hf O O O O O Hf O O O Hf O O O Hf Hf O Hf O Hf Hf O O O O O O O O O Hf O O O O O O O Al O O O O O Ta O O O O O O Ta Ta O O O O O Al O Ta Ta O Ta", "tags": "00101011101100111000011000001111010101111000110011001100011111110000110021212221121112122211212111211121221221111212221222212111111222112222121211111111111111111111111111", "positions_angstrom": [[1.993, 1.491, 8.61], [4.124, 2.274, 7.213], [4.18, 6.074, 13.193], [9.264, 4.665, 5.688], [0.747, 9.217, 13.97], [5.684, 2.677, 5.181], [4.708, 9.643, 9.214], [2.688, 1.386, 16.383], [8.27, 0.687, 10.088], [8.797, 4.752, 7.243], [8.533, 8.731, 9.624], [1.075, 5.672, 9.246], [2.145, 7.383, 7.673], [10.11, 0.345, 8.365], [7.277, 5.216, 10.702], [1.398, 10.127, 11.604], [4.697, 10.234, 12.825], [0.971, 0.713, 7.602], [4.201, 2.12, 5.607], [4.209, 0.537, 5.245], [8.827, 8.846, 5.698], [7.028, 7.257, 17.028], [8.736, 10.197, 8.925], [0.707, 1.694, 6.319], [6.186, 9.282, 5.677], [2.077, 8.446, 6.44], [9.853, 7.606, 6.008], [4.667, 9.713, 6.066], [5.844, 10.529, 11.701], [6.768, 9.198, 11.576], [8.854, 4.911, 11.013], [6.898, 4.696, 9.174], [0.854, 7.152, 8.637], [9.578, 3.515, 10.648], [7.365, 2.613, 7.312], [6.282, 4.62, 11.772], [4.688, 10.034, 7.654], [3.234, 9.266, 9.766], [2.377, 5.237, 11.504], [0.872, 8.213, 9.868], [5.795, 8.437, 9.313], [10.065, 7.369, 7.634], [2.804, 2.816, 5.034], [7.881, 3.848, 8.23], [5.2, 0.329, 10.233], [8.43, 1.026, 11.651], [1.689, 9.894, 7.045], [1.978, 3.761, 7.311], [0.681, 3.518, 10.589], [7.205, 6.804, 10.764], [3.549, 8.567, 5.765], [7.71, 10.076, 7.701], [2.749, 6.366, 12.577], [1.838, 4.554, 10.159], [2.926, 2.761, 8.18], [8.186, 3.61, 5.015], [1.425, 3.113, 5.926], [2.64, 7.826, 11.872], [0.455, 10.418, 12.898], [9.384, 10.464, 12.46], [7.101, 8.293, 10.277], [9.173, 2.436, 11.785], [6.899, 1.169, 12.162], [2.05, 8.869, 10.786], [9.304, 6.249, 5.272], [7.235, 2.443, 5.69], [7.643, 9.903, 6.091], [7.726, 0.898, 5.399], [8.976, 3.12, 9.202], [3.094, 3.711, 9.499], [0.268, 4.088, 5.355], [0.856, 7.983, 5.456], [8.854, 5.447, 23.982], [10.022, 8.878, 20.361], [2.31, 3.694, 23.606], [10.802, 4.258, 16.084], [8.852, 1.947, 23.978], [0.839, 10.695, 22.221], [10.225, 8.944, 22.507], [4.803, 2.012, 20.393], [8.854, 1.841, 15.315], [0.837, 3.696, 22.219], [6.048, 8.756, 18.284], [10.478, 10.649, 18.559], [9.72, 5.417, 20.36], [3.562, 10.702, 22.023], [4.762, 8.92, 20.383], [2.311, 10.695, 23.608], [2.311, 7.193, 23.602], [7.562, 7.194, 23.61], [5.348, 5.179, 16.487], [3.436, 3.542, 19.898], [4.977, 8.947, 22.504], [3.598, 10.761, 19.846], [3.605, 8.947, 23.974], [8.822, 10.707, 19.765], [8.707, 7.227, 19.913], [7.666, 9.047, 19.477], [7.558, 3.694, 23.607], [7.175, 4.001, 18.812], [8.78, 3.605, 19.921], [0.619, 5.355, 17.832], [1.162, 1.946, 24.034], [3.488, 8.333, 14.945], [3.605, 5.444, 23.972], [10.225, 1.945, 22.507], [0.89, 2.02, 18.652], [6.414, 8.948, 24.034], [6.087, 3.694, 22.216], [5.25, 10.693, 18.716], [10.084, 1.969, 20.347], [2.232, 1.877, 20.206], [6.227, 2.003, 18.725], [3.563, 7.196, 22.018], [1.064, 1.735, 16.388], [6.089, 7.196, 22.22], [4.972, 1.944, 22.507], [1.164, 5.448, 24.032], [9.859, 7.09, 18.245], [8.813, 10.695, 22.023], [7.56, 10.695, 23.606], [10.223, 5.445, 22.507], [8.855, 8.945, 23.98], [5.748, 5.46, 18.426], [1.164, 8.942, 24.033], [3.441, 7.372, 19.897], [0.736, 8.653, 18.538], [7.82, 0.716, 17.951], [1.254, 6.473, 16.216], [2.774, 1.058, 17.992], [7.595, 1.844, 20.192], [8.811, 7.195, 22.024], [0.839, 7.194, 22.212], [6.413, 5.445, 24.031], [3.472, 0.376, 15.449], [1.942, 3.995, 18.651], [4.976, 5.445, 22.502], [6.411, 1.944, 24.033], [3.558, 3.69, 22.019], [3.604, 1.946, 23.982], [4.389, 5.436, 20.201], [8.809, 3.698, 22.022], [2.339, 9.166, 19.654], [6.091, 10.696, 22.214], [5.662, 5.169, 13.273], [5.899, 9.716, 16.542], [10.358, 4.088, 13.744], [4.613, 7.301, 18.292], [9.988, 3.558, 18.349], [3.265, 2.881, 16.049], [1.7, 8.084, 15.156], [6.299, 0.663, 14.616], [9.417, 6.736, 14.962], [6.877, 5.93, 14.338], [6.921, 6.562, 19.604], [1.39, 9.059, 16.735], [0.766, 1.337, 13.675], [4.959, 9.73, 14.651], [10.478, 2.618, 14.862], [6.253, 8.421, 14.31], [1.572, 6.436, 13.779], [4.73, 3.526, 18.362], [8.375, 9.372, 15.591], [1.784, 6.777, 18.952], [10.747, 5.548, 14.748], [6.294, 2.24, 16.649], [7.562, 0.47, 15.966], [7.628, 7.358, 15.224], [5.307, 3.647, 14.139], [5.051, 3.46, 15.904]]}, "run_times": ["melt and quench of 2 cells with the learned potential PET-MAD, 64 runs (170 atoms): 2,696 to 5,265 s each on 4 vCPUs (AMD EPYC, Intel Xeon).", "r²SCAN relaxation, 128 runs (170 atoms): 122 to 1,030 s each on 16 vCPUs (AMD EPYC, Intel Xeon).", "HSE06 single point, 4 runs (170 atoms): 577 to 1,175 s each on 16 vCPUs (Intel Xeon)."]}